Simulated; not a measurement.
{"formula": "KNH2", "space_group": "P2_1/m", "property": "spin–orbit splittings at the band edges", "method": {"name": "r²SCAN with spin–orbit coupling", "program": "dft", "known_error": "In our tests on 11 semiconductors with no atom heavier than tellurium, r²SCAN's split-off energies were typically 5% under the measured ones (in Carrier and Wei, arXiv:cond-mat/0403409), while its gaps are usually too narrow, and its spin splittings have had only one test against measurement (Sakano et al., arXiv:1205.3005)."}, "notes": ["The bands, and so the gap, were made self-consistent with spin–orbit coupling, with no atom moved.", "The crystal has an inversion, which with time reversal keeps every level twofold, so no band's spins are split.", "Coordinates of k are in the reciprocal axes of the conventional cell.", "The remaining notes are on the crystal's structure and ground state.", "The gap in r²SCAN+rVV10 is typically 20 to 30% too narrow, by our tests."], "caution": "The crystal's structure or ground state is in some doubt; see the notes after the results.", "structure": {"cell": {"a": 4.508, "b": 3.71, "c": 6.1, "beta": 95.49}, "sites": [["K", "2e", 0.2229, 0.25, 0.3088], ["N", "2e", 0.275, 0.25, 0.7665], ["H", "4f", 0.3028, 0.0377, 0.874]], "relaxed_in": "r²SCAN+rVV10", "starting_structure": "a measured one from the Crystallography Open Database"}, "values": {"r²SCAN_gap_without_the_coupling_eV": 2.82, "r²SCAN_gap_with_the_coupling_eV": 2.82, "valence_top_at": "zone-boundary point k = (0, 0, 0.5)", "conduction_bottom_at": "Γ", "valence_spin_splitting_meV": 0, "valence_spin_splitting_coefficient_α_eV_Å": 0, "conduction_spin_splitting_meV": 0, "conduction_spin_splitting_coefficient_α_eV_Å": 0}, "ground_state": {"method": "r²SCAN+rVV10", "program": "dft", "energy_above_hull_meV_per_atom": 0, "magnetic_order": "none"}, "notes_on_the_results": {"notes": ["Without the coupling, neither edge is a threefold level that lies clear of the other bands, so no split-off energy is given.", "The remaining notes are on the crystal's structure and ground state.", "Its volume ends 8% smaller than in the measured structure from which it began. The calculation leaves out thermal and zero-point expansion.", "Learned potentials relaxed some other structures of this formula and put them higher, and DFT didn't calculate them, so one may still be lower."]}, "run_times": {"this_property": ["r²SCAN single point, 2 runs (8 atoms): 4 s (90 k-points) and 8 s (350 k-points) on 4 vCPUs (AMD EPYC).", "r²SCAN single point with band energies, 2 runs (8 atoms, 90 k-points): 6 s (bands at 20 k-points) and 10 s (bands at 180 k-points) on 4 vCPUs (AMD EPYC).", "r²SCAN+SOC single point with band energies (8 atoms, 90 k-points, with a search for the band edges over many further k-points): 6 s on 16 vCPUs (AMD EPYC).", "Together these used 3.5 vCPU-minutes."]}}